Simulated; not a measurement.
{"formula": "Dy6Mn23", "space_group": "Fm-3m", "property": "electric field gradients and quadrupole couplings", "method": {"name": "r²SCAN", "program": "our DFT code", "known_error": "In our tests on 74 crystals, none a known magnet or with a U, 83 quadrupole couplings lay typically 10% from the measured ones, but small ones can be far off, and in four salts with nearly degenerate d orbitals Fe's Mössbauer splittings were mostly 1.6 to 3 times too large."}, "notes": ["The gradients are for atoms at rest. Vzz is the tensor's principal value of largest size. A coupling is the size of eQVzz/h, for the isotope's tabulated quadrupole moment Q (Stone, IAEA, INDC(NDS)-0833, 2021). A site's number counts its element's sites in the structure's order.", "The gradients are those of the magnetic state, whose order, uneven filling of the orbitals or slight distortion can give a site a gradient or an asymmetry that the structure's symmetry forbids. Where it makes a site's atoms differ, the largest is given. An NQR line leaves out the hyperfine field of that order, which would split it.", "In our tests on five metals of lanthanides with 4f in the core, each relaxed in both codes, our DFT code's and VASP's gradients at atoms other than the lanthanide and Pt differed by up to a quarter, and small ones and their asymmetries by more.", "Any hyperfine field from the 4f moments of Dy is left out.", "The remaining notes are on the crystal's structure and ground state.", "Dy is calculated as trivalent, with its 4f electrons held in the core, so their moment and levels are left out. Its PAW file is pslibrary's, regenerated with an added f projector that was set by agreement with VASP.", "r²SCAN can give a metal moments that are too large, or that the real one lacks, and can choose the wrong order.", "r²SCAN's large moments on Mn made several metals' volumes over 5% too large in our tests."], "structure": {"cell": {"a": 12.717}, "sites": [["Dy", "24e", 0.2958, 0, 0], ["Mn", "4a", 0, 0, 0], ["Mn", "24d", 0, 0.25, 0.25], ["Mn", "32f", 0.1198, 0.1198, 0.1198], ["Mn", "32f", 0.3223, 0.3223, 0.3223]], "relaxed_in": "r²SCAN", "starting_structure": "a calculated one from the Materials Project"}, "values": {"sites": {"Dy": {"Vzz_1e21_V_per_m2": null}, "Mn1": {"Vzz_1e21_V_per_m2": 0.0}, "Mn2": {"Vzz_1e21_V_per_m2": -4.29, "asymmetry": 0.57, "Vzz_axis": "along ⟨100⟩", "isotope": "55Mn", "quadrupole_coupling_size_MHz": 34.2, "highest_NQR_line_MHz": 9.71}, "Mn3": {"Vzz_1e21_V_per_m2": -4.2, "asymmetry": 0.0, "Vzz_axis": "along ⟨111⟩ (towards a neighbouring Mn)", "isotope": "55Mn", "quadrupole_coupling_size_MHz": 33.5, "highest_NQR_line_MHz": 10.1}, "Mn4": {"Vzz_1e21_V_per_m2": 0.39, "asymmetry": 0.0, "Vzz_axis": "along ⟨111⟩", "isotope": "55Mn", "quadrupole_coupling_size_MHz": 3.08, "highest_NQR_line_MHz": 0.924}}}, "ground_state": {"method": "r²SCAN", "program": "our DFT code", "energy_above_hull_meV_per_atom": 0, "magnetic_order_without_4f_moments": "ferrimagnetic"}, "notes_on_the_results": {"notes": ["In 10²¹ V/m², Vzz comes out as +10.9 (asymmetry 0.00) at Dy. That isn't given as a value, since the 4f electrons are frozen as a round shell, which leaves out their own gradient.", "By Löwdin's projections, Mn2's d orbitals hold 5.53 electrons, and dxy + dx²−y² − (dxz + dyz)/2 − dz² is −0.10, with z along the axis of Vzz; Mn3's d orbitals hold 5.54 electrons, and dxy + dx²−y² − (dxz + dyz)/2 − dz² is −0.12, with z along the axis of Vzz; Mn4's d orbitals hold 5.72 electrons, and dxy + dx²−y² − (dxz + dyz)/2 − dz² is −0.01, with z along the axis of Vzz. These counts move charge from anions to cations, so they compare only between sites with like neighbours, and to about 0.03 electron. A positive imbalance makes Vzz more positive, but uneven p orbitals, which aren't counted, often outweigh it."]}, "run_times": {"this_property": ["Our DFT code, r²SCAN single point with electric field gradients, 2 runs (29 atoms, spin-polarised): 39 s (6×6×6 k-mesh) and 43 s (5×5×5 k-mesh) on 16 vCPUs.", "Our DFT code, r²SCAN single point (29 atoms, 6×6×6 k-mesh, spin-polarised): 2.7 min on 16 vCPUs (Intel Xeon).", "Together these used 65 vCPU-minutes."]}}